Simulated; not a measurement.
{"formula": "YRuB2", "space_group": "Pnma", "property": "surface energy and work function", "of": {"face": "(1 0 0)", "termination": "Ru, with 2 B at 0.30 Å beneath it as cut"}, "method": {"name": "r²SCAN on a slab", "program": "dft", "known_error": "In our r²SCAN tests, work functions were 0.2 eV too low on average and up to 0.7 (37 faces of 16 crystals), and five elements' mean surface energies within 21% of measurement; compounds' are untested."}, "notes": ["The surface stress is rough: in our test on one face of a metal, it went from 0.8 to 1.9 N/m with the mesh and the thickness.", "The cut breaks 23.7 Y–B (2.63 to 2.97 Å), 17.8 Y–Ru (2.93 to 3.22 Å), 11.9 Ru–B (2.27 Å), 5.9 Ru–Ru (3.07 Å) and 5.9 Y–Y (3.15 Å) bonds per nm², for the two new faces together.", "The slab is bare and stoichiometric. A learned potential (PET-OMat) chose its cut and starting positions, from which r²SCAN relaxed it. A reconstruction may have been missed, and no other thickness was tried."], "structure": {"cell": {"a": 5.9, "b": 5.308, "c": 6.353}, "sites": [["Y", "4c", 0.0106, 0.25, 0.1635], ["Ru", "4c", 0.1814, 0.25, 0.682], ["B", "8d", 0.1304, 0.5847, 0.4608]], "relaxed_in": "r²SCAN", "starting_structure": "a calculated one from the Materials Project", "slab": {"atoms": 32, "thickness_A": 11.8, "surface_cell": {"a": 5.31, "b": 6.35, "gamma": 90.0}}}, "values": {"surface_energy_J_per_m2": 2.24, "work_function_eV": 4.07, "tensile_surface_stress_averaged_over_directions_N_per_m": 0.1, "outer_atoms_move_out_from_slab_middle_A": {"Ru": -0.2}}, "ground_state": {"method": "r²SCAN", "program": "dft", "energy_above_hull_meV_per_atom": 2, "magnetic_order": "none"}, "notes_on_the_results": {"notes": ["Another cut of this face gives 2.35 J/m²."]}, "run_times": {"this_property": ["The learned potential PET-OMat, first guess at the structure, which DFT may not use (16 atoms): 12 s on 4 vCPUs (AMD EPYC).", "The learned potential PET-OMat, screening and relaxations of candidate slabs, 3 runs (at most 112 atoms): from 42 s (1 face) to 3.0 min (14 faces) on 16 vCPUs (AMD EPYC), summing to 4.8 min.", "r²SCAN relaxation in a fixed cell, 4 runs (cell with vacuum): from 40 s (32 atoms, 42 k-points, 9 steps) to 63 s (32 atoms, 49 k-points, 7 steps) on 16 vCPUs (AMD EPYC), summing to 3.5 min.", "r²SCAN single point, 7 runs: from 17 s (16 atoms, 1,089 k-points) to 65 s (32 atoms, 110 k-points, cell with vacuum) on 16 vCPUs (AMD EPYC), summing to 4.0 min.", "Together these used 3.3 vCPU-hours.", "These runs were for 4 cuts of its faces together."]}}